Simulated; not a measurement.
{"property": "core-level binding energies and their shifts (XPS)", "surface": "bare α-Al₂O₃(0001)", "species": "NH (imidogen), adsorbed whole. Its N is bonded to 1 Al and 1 O of the surface. It donates 1 hydrogen bond.", "structure_from": "r²SCAN+rVV10 in our DFT code relaxed it, after a search with a learned potential. It's the lowest structure found in which the adsorbate stays whole, and its reactions, which may lead lower, weren't searched for. In that functional it lies at -1.64 eV from the clean slab and the free adsorbate.", "series": ["Core levels after adsorption of NHx on bare α-Al₂O₃(0001), changing the number of H", "Core levels after adsorption of NH on bare oxides, changing the oxide", "Core levels after adsorption of NH on α-Al₂O₃(0001), changing how the surface is ended"], "slab": "The slab was cut from the bulk crystal, with 4 Al–O₃–Al layers, of which the lowest is held. Its back is bare and relaxed. Here its cell has 56 Al, 84 O, N and H in all, on 1.37 nm², which makes 0.73 of the added species per nm².", "definition": "A binding energy is the energy that takes one electron out of that atom's core shell, with the other electrons relaxed and the nuclei held, as in the main line of an X-ray photoelectron spectrum (XPS). It counts from the clean face's vacuum level, with the substrate's own lines held where they are on the clean face, as spectra are aligned in practice. A measured spectrum counts from the sample's Fermi level, and so lies several eV lower, so it's the distances between the lines here, the substrate's included, that compare with one. A shift is this line less the other, so that a positive one is a higher binding energy. Its initial-state part is the change in the depth of the shell's Kohn–Sham level without a hole, and its final-state part is the rest, which is negative where the hole is better screened. Satellites, multiplets and vibrations are left out.", "method": "Plane-wave PAW DFT in VASP 6.6.1, in r²SCAN, HSE06 and PBEsol, all on that one structure, with a cutoff of 450 eV, real-space projectors, Gaussian smearing of 0.05 eV, the Γ point, and the Coulomb kernel cut off across the vacuum. The PAW files are Al_GW, O, N_GW and H. Each energy is the difference of two self-consistent total energies, with and without the hole (ΔSCF). The hole is spherical and has no spin, and the rest of the core is frozen. The runs have no spin. The electron leaves the slab. Our own classical correction turns the thin slab, with a hole in every cell, into a thick solid with one hole. It treats the hole as a charge in a layered dielectric (after Komsa and Pasquarello, Phys. Rev. Lett. 110, 095505, 2013), whose permittivity is the slab's own answer to a field in r²SCAN. With a hole the bands' fillings are held, with few or no empty bands, so VASP's warnings of too few bands and of their order are expected. The energy is minimised until a step gains under 3 meV, or for at most 16 steps (twice, if those still gain over 30), in PBEsol from the ground state's orbitals, and then in each other functional from the last one's. That aims at the state which grows out of the ground state, though where the hole pulls an empty level down, electrons can drift into it. Charges are Bader's, from critic2, and count the hole's own. They're only a rough guide to a shift, since a hole makes its atom's basin swell, and the border between two atoms of one element moves easily. So a species' gain of Bader electrons overstates what the hole draws from the slab, most of all where its atom is bonded to the surface. A bond here is a distance within about 0.4 Å of the sum of two covalent radii.", "scale": "The calculation gives only differences, so each functional is made to match one measured line of each element, which no shift depends on: N 1s at 405.52 eV in NH3 gas (as given by Jana and Herbert, 2023); O 1s at 539.9 eV in H2O gas (as given by Ozaki et al., 2016); Al 2p3/2 at 72.7 eV from the Fermi level in aluminium (as given by Preobrajenski et al., 2021), with HSE06 made to match r²SCAN on AlCl3 gas instead. ", "known_errors": "Our lab check was on OH, water and small molecules on oxides, half of them on TiO₂. r²SCAN missed 14 measured shifts between two lines of one element in one sample by 0.30 eV on average, or 11% of their mean size (HSE06 by 0.31 eV and PBEsol by 0.29 eV), and by 1.1 at most, and had the right sign in 14 of the 14 of 0.2 eV or more. It missed 4 distances between lines of unlike elements by 0.34 eV on average, or 0.16% (HSE06 by 0.26 eV and PBEsol by 0.53 eV), and by 0.5 at most. That met our own marks. The scale of Al is set in a metallic crystal, and carries over to other materials less well. On such scales r²SCAN's binding energies of gases were off from measurements by -0.1 to +0.1 eV for Sn, -1.2 to -0.3 eV for Ti, -1.1 to -0.3 eV for Cr, +0.3 to +0.4 eV for Fe and +0.2 to +0.9 eV for Co (at most 0.3%), and no other element was tested. A distance between such a line and another element's has that error too, and shifts between like compounds should be surer. On the molecules by which we chose the PAW files, r²SCAN's shifts differed on average from those of all-electron PySCF, whose whole core relaxes, by 0.04 eV for N (1%; 8 molecules; 0.02 eV in the final-state part alone), 0.03 eV for O (2%; 8 molecules; 0.05 eV in the final-state part alone) and 0.15 eV for Al (6%; 6 molecules; 0.09 eV in the final-state part alone). In tests on a few insulators and semiconductors, a line moved by 0.03 eV on average and 0.16 at most with the holes twice as far apart, at the same coverage (21 holes, in PBEsol); by 0.03 eV on average and 0.10 at most with a thicker slab (9 holes, in PBEsol); by 0.01 eV on average and 0.08 at most with a finer k-mesh (15 holes, in PBEsol); by 0.03 eV on average and 0.13 at most with a cutoff of 600 eV and exact projectors (9 holes, in r²SCAN). Between our thin slabs of one compound, the distance of the substrate's own lines from each other varies by up to about 0.4 eV (0.7 in SrTiO₃). No shift of a surface species from a free molecule was checked against measurements, and such a one also has the error of the face's vacuum level. The lines are for this coverage, and include the field of the species in the other cells. In three PBEsol tests outside metals, a quarter of the coverage moved a line by 0.14 to 0.37 eV, or 14 to 27% of the species' change to the vacuum level. A line also depends on its structure: bonds 0.02 Å shorter moved one molecule's Hf 4f by 0.22 eV.", "substrate": {"about": "Its own lines are of a hole on one atom near the clean slab's middle, which is only 3 Å under its outermost atoms, moved by their initial-state shifts to the mean of that element's atoms there.", "binding_energy_eV": {"Al 2p3/2": {"r²SCAN": 78.69, "HSE06": 78.57, "PBEsol": 78.47}, "O 1s": {"r²SCAN": 535.34, "HSE06": 535.24, "PBEsol": 535.46}}, "electronic_permittivity_in_the_slab's_middle_in_r²SCAN": 3.2, "change_of_the_vacuum_level_from_the_clean_face's_in_r²SCAN_eV": 0.08}, "lines": [{"line": "N 1s", "atom": "N1", "which_is": "N in NH, bonded to H, and to O and Al of the surface", "atoms_like_it_with_itself": 1, "bond_lengths_ang": {"H": [1.02], "surface O": [1.58], "surface Al": [1.86]}, "hydrogen_bonds": ["donated to O, 2.29 Å from the H"], "height_over_the_clean_face's_outermost_heavy_atom_ang": 1.4, "doubt": "Its energy was slow to settle, probably as electrons drifted into a level that the hole pulls down. So every functional's value may include some or all of that transfer, and a measured line may be split, or lie higher. ", "binding_energy_eV": {"r²SCAN": 403.67, "HSE06": 403.86, "PBEsol": 403.68}, "shifts": [{"from": "free NH3's N bonded to 3 H", "eV": {"r²SCAN": -1.85, "HSE06": -1.66, "PBEsol": -1.84}, "initial-state_part_in_r²SCAN_eV": 0.8, "final-state_part_in_r²SCAN_eV": -2.65}], "in_r²SCAN": {"bader_charge_without_and_with_the_hole_e": [-0.89, -0.78], "species'_gain_of_bader_electrons_with_the_hole": 0.63, "correction_for_the_hole's_images_already_included_eV": 2.2}}, {"line": "O 1s", "atom": "O2", "which_is": "surface O bonded to 3 Al, and to N of the species", "atoms_like_it_with_itself": 1, "bond_lengths_ang": {"Al": [1.82, 1.84, 1.95], "species N": [1.58]}, "height_over_the_clean_face's_outermost_heavy_atom_ang": -0.2, "binding_energy_eV": {"r²SCAN": 537.21, "HSE06": 537.13, "PBEsol": 537.41}, "shifts": [{"from": "the substrate's own line", "eV": {"r²SCAN": 1.87, "HSE06": 1.89, "PBEsol": 1.95}, "initial-state_part_in_r²SCAN_eV": 1.7, "final-state_part_in_r²SCAN_eV": 0.17}], "in_r²SCAN": {"bader_charge_without_and_with_the_hole_e": [-1.2, -0.72], "correction_for_the_hole's_images_already_included_eV": 2.19}}, {"line": "Al 2p3/2", "atom": "Al3", "which_is": "surface Al bonded to 3 O, and to N of the species", "atoms_like_it_with_itself": 1, "bond_lengths_ang": {"O": [1.7, 1.71, 1.82], "species N": [1.86]}, "height_over_the_clean_face's_outermost_heavy_atom_ang": 0.4, "binding_energy_eV": {"r²SCAN": 78.65, "HSE06": 78.61, "PBEsol": 78.52}, "shifts": [{"from": "the substrate's own line", "eV": {"r²SCAN": -0.04, "HSE06": 0.04, "PBEsol": 0.04}, "initial-state_part_in_r²SCAN_eV": -0.43, "final-state_part_in_r²SCAN_eV": 0.39}], "in_r²SCAN": {"bader_charge_without_and_with_the_hole_e": [2.44, 2.85], "correction_for_the_hole's_images_already_included_eV": 2.17}}], "agreement_of_the_functionals": {"shifts_whose_sign_they_agree_on": 2, "shifts_whose_sign_they_disagree_on": 0, "other_shifts_within_0.1_eV_of_zero_in_one_or_more": 1, "their_mean_span": "0.12 eV, or 9% of the shifts' mean size"}, "clean_face's_top_atoms'_binding_energies_in_r²SCAN_eV": ["Al bonded to 3 O, 0.0 Å deep: 79.04", "O bonded to 3 Al, 0.1 Å deep: 535.48", "Al bonded to 6 O, 1.0 Å deep: 78.19", "Al bonded to 6 O, 1.3 Å deep: 78.65"], "structure": {"about": "In Å, with z along the outward normal. The atoms with lines are numbered, and the rest of the species and the slab's nearest atoms follow.", "cell_ang": [[12.576, 0.0, 0.0], [-6.288, 10.891, 0.0], [0.0, 0.0, 19.0]], "atoms": ["N1 0.00 0.00 0.00", "O2 -0.07 0.13 -1.57", "Al3 0.21 -1.56 -0.98", "H 0.91 0.44 0.15", "O -1.08 -2.55 -1.50", "O 1.75 -2.07 -1.52", "Al -1.64 0.59 -2.41", "Al 1.13 1.13 -2.73", "O 2.48 0.57 -1.51", "O -0.47 1.56 -3.65", "O -1.31 -0.84 -3.66", "O 0.87 2.58 -1.52", "O 1.51 -0.47 -3.67", "O -2.71 -0.51 -1.51", "O -1.99 2.11 -1.52", "Al -0.69 -4.06 -2.37", "O 0.82 -4.49 -1.50", "Al 2.87 -0.97 -2.37", "O 0.42 -3.12 -3.67", "Al -0.70 3.18 -1.35", "Al 1.99 -3.55 -2.65", "Al -2.47 -2.00 -2.64", "Al 0.20 -1.49 -4.52", "Al 3.80 1.63 -1.40"]}, "run_times": ["the ground state of a slab in VASP, in PBEsol and then r²SCAN and then HSE06, with its answer to a field (142 atoms): 1,496 s on 16 vCPUs (Intel Xeon).", "a core hole of a slab in VASP, in PBEsol and then r²SCAN and then HSE06, 3 runs (142 atoms): 831 to 2,444 s each on 16 vCPUs (AMD EPYC, Intel Xeon)."]}